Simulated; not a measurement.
{"formula": "Pr2Be2GeO7", "space_group": "P-42_1m", "property": "band gap's change with temperature", "method": {"name": "the non-adiabatic theory of Allen, Heine and Cardona, with r²SCAN's electrons and harmonic phonons from displaced atoms in a supercell", "program": "VASP 6.6.1, with our DFT code for the Born charges, the electronic permittivity and the expansion's effect on the gap; UPET 0.3.1 for the learned potentials; phonopy 4.13.0 to test the phonons; and our own scripts for the force constants, the longest polar waves, Fröhlich's estimate and the expansion", "known_error": "In our tests on tetrahedral group IV, III–V and II–VI semiconductors, 12 slopes near 300 K were typically 12% off measurement, mostly too gentle, and 15 zero-point shifts 40% off (most against the values in Miglio et al., arXiv:2011.12765), mostly too large in size, but other crystals may err far more: in LiH the method missed nearly all of the gap's measured fall from 0 to 300 K."}, "notes": ["Each shift, and each change of the cell, is from the static crystal, whose atoms are at rest. A band edge's shift is positive upward in energy. The edges' wave vectors are the ground state's, and a real or warm crystal may order its valleys otherwise. Excitons, spin–orbit coupling and the phonons' anharmonicity are left out.", "The thermal expansion is by the quasi-harmonic approximation to first order, in the learned potential PET-OMat, on a structure that the potential relaxed and DFT didn't. Its strains are put on the cell that is given, and DFT gives their effect on the gap.", "Such potentials' expansions are typically 10 to 20% off measurement, and sometimes far more, and they often err on which axis expands more.", "Of the learned potentials that we use for expansion, no other suits all its elements, to check it by.", "The phonons were calculated in one supercell, of 48 atoms and with one wave vector for its electrons, and interpolated to a mesh of 10×10×16, with a correction for longer polar waves.", "A broadening of the levels by 20 meV leaves the polar phonons' part of the slope unsure by about 20%, and usually too steep.", "The interpolation has the atoms' dipoles but not their quadrupoles, which overstates the piezoelectric coupling to sound, and can steepen the gap's fall by a few hundredths of a meV/K.", "Those runs hold the 4f electrons of Pr in the core.", "Fröhlich's binding, αħω, is what the field of the polar phonons alone would give a carrier at its band edge, and is only for comparison. Its mass is the square of the mean of √m over directions and over the edge's bands, a polar phonon's energy from the edge.", "The remaining notes are on the crystal's structure and ground state.", "Pr is calculated as trivalent, with its 4f electrons held in the core, so their moment and levels are left out. Its PAW file is pslibrary's, regenerated with an added f projector that was set by agreement with VASP.", "Pr's filled 4f level can really lie above the anions' bands, and narrow the gap greatly.", "The gap in r²SCAN is usually too narrow, unless a real 4f level lies inside it."], "structure": {"cell": {"a": 7.627, "c": 4.925}, "sites": [["Pr", "4e", 0.1597, 0.6597, 0.4956], ["Be", "4e", 0.367, 0.867, 0.0392], ["Ge", "2a", 0, 0, 0], ["O", "2c", 0, 0.5, 0.8324], ["O", "4e", 0.3583, 0.8583, 0.7196], ["O", "8f", 0.0769, 0.1732, 0.7987]], "relaxed_in": "r²SCAN", "starting_structure": "a measured one from the Crystallography Open Database"}, "values": {"slope_at_300_K_meV_per_K": null, "zero_point_shift_meV": null, "shift_at_300_K_meV": null, "change_from_0_to_300_K_meV": null, "band_gap_at_300_K_in_r²SCAN_eV": null, "by_vibrations_at_a_fixed_lattice": {"slope_at_300_K_meV_per_K": -0.8, "zero_point_shift_meV": -577, "shift_at_300_K_meV": -700}, "valence_edge_at_a_fixed_lattice": {"at": "Γ", "slope_at_300_K_meV_per_K": 0.43, "zero_point_shift_meV": 343, "shift_at_300_K_meV": 410}, "conduction_edge_at_a_fixed_lattice": {"at": "Γ", "slope_at_300_K_meV_per_K": -0.37, "zero_point_shift_meV": -234, "shift_at_300_K_meV": -290}, "frohlich_coupling": {"hole": 5.5, "electron": 2.0}, "frohlich_binding_meV": {"hole": 372, "electron": 134}, "frohlich_mass_m_e": {"hole": 4.1, "electron": 0.53}, "mean_electronic_permittivity": 3.6, "mean_static_permittivity": 11.2, "mean_polar_phonon_meV": 68, "mean_phonon_meV": 53, "rms_displacement_along_one_axis_pm": {"Be": {"0 K": 5.9, "300 K": 7.4}, "O": {"0 K": 5.4, "300 K": 7.6}, "Ge": {"0 K": 3.3, "300 K": 5.8}, "Pr": {"0 K": 3.1, "300 K": 6.5}}}, "ground_state": {"method": "r²SCAN", "program": "our DFT code", "energy_above_hull_meV_per_atom": 0, "band_gap_eV": 5.03, "magnetic_order_without_4f_moments": "none"}, "notes_on_the_results": {"notes": ["The expansion changes the volume by +0.84% at 0 K and +1.23% at 300 K, by which temperature it has changed a by +0.38% and c by +0.47%.", "That would move the gap by −27 meV at 0 K and −38 meV at 300 K, with a slope of −0.072 meV/K.", "With that expansion the gap's shifts at 0 and 300 K would be −604 and −739 meV, with a slope of −0.868 meV/K. Those totals are too unsure to be among the values, and the shifts at a fixed lattice aren't those of a real crystal.", "Halving that mesh moves the shifts at 0 and 300 K by 15 and 11 meV, and the slope by 0.02 meV/K.", "In VASP's runs for the vibrations, the gap between the wave vectors of the ground state's edges is 5.00 eV before any shift."]}, "run_times": {"this_property": ["Our DFT code, r²SCAN single point, 5 runs (24 atoms): from 16 s (45 k-points) to 31 s (128 k-points) on 4 vCPUs (Intel Xeon), summing to 2.3 min.", "Our DFT code, r²SCAN DFPT permittivity and Born charges with their ground state (24 atoms, 45 k-points, 96-point k-mesh for the field's response in a reduced basis): 88 s on 16 vCPUs (AMD EPYC).", "The learned potential PET-OMat, relaxation, and quasi-harmonic phonons in supercells (24-atom unit cell): 5.3 min on 4 vCPUs (AMD EPYC).", "Our DFT code, r²SCAN single point with band energies, 4 runs (24 atoms, 45 k-points, bands at 31 k-points): 6 to 7 s each on 16 vCPUs (AMD EPYC), summing to 26 s.", "Our DFT code, r²SCAN single point with band energies, 3 runs (24 atoms, 45 k-points): from 17 s to 19 s (both of those: bands at 10 k-points) on 4 vCPUs, summing to 55 s."]}}